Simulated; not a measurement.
{"formula": "Ti4NiSi4", "space_group": "Pnma", "property": "relaxed structure and formation energy", "method": {"name": "r²SCAN", "program": "dft", "known_error": "On alloys and other crystals with few anions or none in our tests, it missed measured formation enthalpies by 0.05 eV per atom and volumes by 1.5% on average. Its competing phases and elements may have used any of our builds. Put on one zero, their energies agreed within 0.13 meV per atom in nine of ten, but about one magnetic run in fifty ended in another state."}, "notes": ["A learned potential took the relaxation's first steps, and DFT finished it. No distortion of lower symmetry was looked for, except any that an order of spins or orbitals brings, so the crystal may be unstable against one.", "The hull is built from a list of measured and predicted phases of these elements, in the same method. Most of those were relaxed by a learned potential and then loosely by DFT, which in a few left the potential's cell as it was.", "In our tests the cohesive energies of 22 transition metals missed by 0.4 eV per atom on average, and a compound carries its elements' errors in proportion.", "The states at the Fermi level are averaged over about 0.1 eV.", "A label such as Ti1 counts that element's sites, in the structure's order.", "The formation energy is relative to ω-Ti (lower in r²SCAN than its usual form), ferromagnetic fcc Ni and diamond Si.", "Our list of phases has no other structure of this formula, so none was compared."], "structure": {"cell": {"a": 15.595, "b": 5.065, "c": 12.726}, "sites": [["Ti", "4c", 0.0373, 0.25, 0.1507], ["Ti", "4c", 0.053, 0.25, 0.5305], ["Ti", "4c", 0.0534, 0.25, 0.7637], ["Ti", "4c", 0.2098, 0.25, 0.321], ["Ti", "4c", 0.3208, 0.25, 0.9569], ["Ti", "4c", 0.3517, 0.25, 0.6817], ["Ti", "8d", 0.1343, 0.0032, 0.9573], ["Ni", "8d", 0.1844, 0.0026, 0.6584], ["Si", "4c", 0.1984, 0.25, 0.1155], ["Si", "4c", 0.2164, 0.25, 0.8062], ["Si", "4c", 0.2292, 0.25, 0.5193], ["Si", "4c", 0.3789, 0.25, 0.2894], ["Si", "4c", 0.4322, 0.25, 0.1125], ["Si", "4c", 0.4859, 0.25, 0.5552], ["Si", "8d", 0.0649, 0.5041, 0.3403]], "relaxed_in": "r²SCAN", "before_relaxation": {"source": "a calculated one from the Materials Project", "space_group": "Pnma", "cell": {"a": 15.673, "b": 5.099, "c": 12.748}, "sites": [["Ti", "4c", 0.037, 0.25, 0.1505], ["Ti", "4c", 0.0537, 0.25, 0.5305], ["Ti", "4c", 0.0538, 0.25, 0.7638], ["Ti", "4c", 0.2098, 0.25, 0.3208], ["Ti", "4c", 0.3218, 0.25, 0.9567], ["Ti", "4c", 0.3515, 0.25, 0.6817], ["Ti", "8d", 0.134, 0.0028, 0.9575], ["Ni", "8d", 0.1851, 0.0031, 0.6584], ["Si", "4c", 0.1973, 0.25, 0.1155], ["Si", "4c", 0.2169, 0.25, 0.8076], ["Si", "4c", 0.2299, 0.25, 0.5182], ["Si", "4c", 0.3792, 0.25, 0.2894], ["Si", "4c", 0.4322, 0.25, 0.1109], ["Si", "4c", 0.4862, 0.25, 0.5554], ["Si", "8d", 0.0643, 0.5046, 0.3398]]}}, "values": {"formation_energy_eV_per_atom": -0.792, "energy_above_hull_meV_per_atom": 27, "cohesive_energy_eV_per_atom": 5.47, "band_gap_eV": 0.0, "states_at_fermi_level_per_eV_per_atom": 0.56, "unenhanced_sommerfeld_coefficient_mJ_per_K2_per_mol_of_atoms": 1.33, "density_g_per_cm3": 4.79, "volume_Å3_per_atom": 13.96, "magnetic_order": "none", "dimensions_of_bonding": 3, "is_polar": false, "nearest_neighbours_Å": {"Ni–Si": 2.28, "Si–Si": 2.4, "Ti–Si": 2.5, "Ti–Ti": 2.5}, "neighbours": {"Ti1": "7 Si at 2.55 to 2.83 Å and 8 Ti at 3.09 to 3.27 Å", "Ti2": "8 Si (1 at 2.62, 5 at 2.75 and 2 at 2.76 Å), 2 Ni at 2.90 Å and 5 Ti (1 at 2.97, 2 at 3.12 and 2 at 3.34 Å)", "Ti3": "6 Si at 2.53 to 2.76 Å, 2 Ni at 2.75 Å and 6 Ti at 2.97 to 3.22 Å [2 more Si at 3.19 Å]", "Ti4 and Ti5": "7 Si at 2.52 to 2.79 Å, 2 Ni at 2.87 to 2.94 Å and 6 Ti at 3.10 to 3.34 Å", "Ti6": "7 Si at 2.64 to 2.81 Å, 2 Ni at 2.91 Å and 7 Ti at 3.09 to 3.24 Å", "Ti7": "8 Ti (2 at 2.50 to 2.57 and 6 at 3.04 to 3.27 Å) and 6 Si at 2.50 to 2.63 Å", "Ni": "5 Si at 2.28 to 2.32 Å, 2 Ni at 2.51 and 2.56 Å and 5 Ti at 2.75 to 2.94 Å [distorted icosahedron]", "Si1, Si2 and Si3": "2 Ni at 2.28 to 2.31 Å and 7 Ti at 2.52 to 2.81 Å", "Si4": "2 Ni at 2.32 Å, 1 Si at 2.40 Å and 6 Ti at 2.50 to 2.76 Å", "Si5": "2 Ni at 2.30 Å, 3 Si (1 at 2.40 and 2 at 2.51 Å) and 4 Ti (1 at 2.62, 1 at 2.63 and 2 at 2.75 Å)", "Si6": "9 Ti at 2.53 to 2.83 Å and 2 Si at 2.93 Å", "Si7": "3 Si (1 at 2.49, 1 at 2.51 and 1 at 2.57 Å) and 7 Ti at 2.59 to 2.77 Å"}, "lowest_mixture_of_other_formulas": [{"formula": "TiSi", "space_group": "Pnma", "share_of_atoms": 0.667, "formation_energy_eV_per_atom": -0.796, "structure_is_from": "the Materials Project"}, {"formula": "TiNiSi", "space_group": "Pnma", "share_of_atoms": 0.333, "formation_energy_eV_per_atom": -0.867, "structure_is_from": "the Materials Project"}], "energy_above_that_mixture_meV_per_atom": 27}, "notes_on_the_results": {"notes": ["The relaxed crystal is itself among the listed phases, one from the Materials Project, and the Materials Project or the COD lists a sample in its space group.", "No lower state came from starting with parallel or opposed spins."]}, "run_times": {"relaxation_and_ground_state": ["The learned potential PET-OMat, first guess at the structure, which DFT may not use (72 atoms): 14 s on 4 vCPUs (AMD EPYC).", "r²SCAN single point, 2 runs (72 atoms, spin-polarised): 2.0 min (12 k-points) and 2.5 min (40 k-points, light settings) on 4 vCPUs.", "r²SCAN single point, 9 runs: from 23 s (72 atoms, 40 k-points, light settings) to 3.3 min (144 atoms, 20 k-points, spin-polarised, light settings) on 16 vCPUs, summing to 12 min.", "r²SCAN single point, 5 runs (72 atoms, 40 k-points, spin-polarised, light settings): 4 to 6 s each on one H100 GPU, summing to 25 s.", "r²SCAN relaxation (72 atoms, 48 k-points, 5 steps): 82 s on 16 vCPUs (AMD EPYC).", "r²SCAN single point with band energies (72 atoms, 60 k-points, bands at 77 k-points): 2.0 min on 16 vCPUs (AMD EPYC).", "Together these used 4.4 vCPU-hours and 25 s of an H100."]}}